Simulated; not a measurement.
{"formula": "YAl3(BO3)4", "space_group": "R32", "property": "Seebeck coefficient against doping and temperature", "of": {"carriers": "holes"}, "method": {"name": "Boltzmann equation at a constant relaxation time, on HSE06's bands with spin–orbit coupling, as our own script fitted them to its levels and r²SCAN's", "program": "The DFT code and BoltzTraP2 26.3.1"}, "notes": ["BoltzTraP2 interpolated the bands from 85 k-points that symmetry leaves distinct, and misses further points near the edges by about 1 meV.", "Each mass is that of one parabolic band with as many holes and the same conductivity or Seebeck coefficient.", "The values without an axis are for grains of all orientations side by side.", "While one sign of carrier conducts, the coefficient depends on how the relaxation time changes with energy, and not on its length. The second set of values has scattering in proportion to the density of states, which in doped crystals missed measurements by more, nearly always falling short, and sometimes had the wrong sign.", "Doping only moves the Fermi level in the static crystal's bands, which is crude at 10²¹ per cm³. Phonon drag and polarons are left out, and whether the crystal can be so doped or so heated isn't calculated.", "The remaining notes are on the crystal's structure and ground state.", "The gap in r²SCAN is typically 20 to 30% too narrow, by our tests."], "caution": "Some of these results are doubtful; see the notes after them.", "values": {"net_doping_per_cm3": [1e+18, 1e+19, 1e+20, 1e+21], "seebeck_coefficient_microvolt_per_K": {"300 K": [832, 634, 435, 235], "600 K": [926, 728, 530, 334], "900 K": [968, 769, 571, 373]}, "seebeck_coefficient_with_scattering_by_density_of_states_microvolt_per_K": {"300 K": [996, 798, 600, 403], "600 K": [981, 783, 584, 381], "900 K": [958, 759, 560, 357]}, "seebeck_coefficient_by_axis_microvolt_per_K": {"a": {"300 K": [834, 636, 438, 238], "600 K": [927, 729, 531, 335], "900 K": [963, 765, 566, 368]}, "c": {"300 K": [818, 620, 421, 219], "600 K": [917, 721, 523, 329], "900 K": [998, 800, 602, 406]}}, "conductivity_over_relaxation_time_1e18_per_ohm_m_s": {"300 K": [0.00066, 0.0066, 0.065, 0.61], "600 K": [0.0006, 0.006, 0.06, 0.6], "900 K": [0.00077, 0.0077, 0.078, 0.79]}, "conductivity_over_relaxation_time_by_axis_1e18_per_ohm_m_s": {"a": {"300 K": [0.00084, 0.0084, 0.084, 0.78], "600 K": [0.00079, 0.0079, 0.079, 0.78], "900 K": [0.001, 0.01, 0.1, 1.0]}, "c": {"300 K": [0.00029, 0.0029, 0.029, 0.27], "600 K": [0.00023, 0.0023, 0.023, 0.23], "900 K": [0.00032, 0.0032, 0.032, 0.32]}}, "fermi_level_below_the_valence_band_top_eV": {"300 K": [-0.22, -0.16, -0.1, -0.03], "600 K": [-0.46, -0.34, -0.22, -0.09], "900 K": [-0.7, -0.52, -0.34, -0.16]}, "conductivity_mass_in_electron_masses": {"300 K": [43, 43, 43, 46], "600 K": [47, 47, 47, 47], "900 K": [36, 36, 36, 36]}, "seebeck_mass_in_electron_masses": {"300 K": [14, 14, 14, 13], "600 K": [14, 14, 14, 14], "900 K": [13, 13, 13, 13]}, "highest_power_factor_over_relaxation_time_1e10_W_per_m_K2_s": {"300 K": 3.4, "600 K": 6.7, "900 K": 11}, "doping_at_that_power_factor_per_cm3": {"300 K": 1e+21, "600 K": 1e+21, "900 K": 1e+21}, "seebeck_coefficient_at_that_power_factor_microvolt_per_K": {"300 K": 235, "600 K": 334, "900 K": 373}, "gap_of_these_bands_eV": 7.37}, "structure": {"cell": {"a": 9.286, "c": 7.225}, "sites": [["Y", "3a", 0, 0, 0], ["Al", "9d", 0.4442, 0, 0], ["B", "3b", 0, 0, 0.5], ["B", "9e", 0.557, 0, 0.5], ["O", "9e", 0.1488, 0, 0.5], ["O", "9e", 0.4087, 0, 0.5], ["O", "18f", 0.0331, 0.816, 0.1881]], "relaxed_in": "r²SCAN", "starting_structure": "a calculated one from the Materials Project"}, "ground_state": {"method": "r²SCAN", "program": "dft", "energy_above_hull_meV_per_atom": 0, "magnetic_order": "none"}, "notes_on_the_results": {"notes": ["The holes are so heavy that they may hop rather than move in bands, which the calculation assumes.", "The bands are r²SCAN's, corrected by a fit to HSE06's own levels at 36 k-points. Near the edges the fit misses a point that is left out of it by about 4 meV, on average.", "The bands have a gap of 7.37 eV, against a gap of 6.10 eV in r²SCAN with spin–orbit coupling.", "Within 0.3 eV of their top, the valence bands have maxima at the zone-boundary point k = (0, 1, 0.5) (one valley), at a point near k = (0, 0, 0.21) (2 valleys, with one spin, 0.05 eV lower), at Γ (one valley, with one spin, 0.06 eV lower) and at Γ (one valley, 0.08 eV lower). Here k is in the reciprocal axes of the conventional cell. Valleys with a barrier of under 15 meV between them count as one. Where the coupling parts the spins, a valley that is named for a point may lie beside it.", "The highest power factor is sought among the dopings of 10¹⁷ to 10²¹ per cm³ that give the coefficient the carriers' own sign, and leave the Fermi level within 0.5 eV of the gap. At 300, 600 and 900 K it is still rising at one of those limits."], "on_the_method": {"known_error": "In our only tests with gaps over 1 eV in r²SCAN, on three oxides and TiCoSb, whose gaps reach 2.2 eV, it fell short of all 14 measured coefficients, typically by a third."}}, "run_times": {"this_property": ["r²SCAN+SOC single point with band energies, 4 runs (20 atoms, 4×4×4 k-mesh): from 11 s (bands at 6 k-points) to 33 s (bands at 81 k-points) on 16 vCPUs (AMD EPYC), summing to 76 s.", "Gaussian-process model of a hybrid's correction to the bands, 3 runs: 1 to 2 s each on 4 vCPUs (AMD EPYC), summing to 5 s.", "HSE06+SOC single point with band energies, 2 runs (20 atoms, 3×3×3 k-mesh, light settings): 2.1 min (bands at 12 k-points) and 3.8 min (bands at 18 k-points) on 16 vCPUs (AMD EPYC).", "BoltzTraP2, band interpolation and Boltzmann transport (20 atoms, 26 bands, 85 irreducible k-points): 9 s on 4 vCPUs (AMD EPYC).", "BoltzTraP2, band interpolation and search for valleys (20 atoms, 26 bands, 85 irreducible k-points): 3 s on 4 vCPUs (AMD EPYC).", "Together these used 1.9 vCPU-hours."]}}